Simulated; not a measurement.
{"step": "NiCp(NO)* → Ni(cyclo[CCHCHCHCH])(NO)* + H*", "covered_by": "CH3*, 6 in the cell, or 6.4 a nm²", "abbreviations": {"Cp": "cyclopentadienyl, C5H5"}, "face": "NiAl(110)", "about": "Part of a network of reactions for the thermal atomic layer deposition of NiAl on itself. The slab was cut from the crystal at rev-vdW-DF2's lattice (a = 2.881 Å), and is 6.2 Å thick, with its lowest 50% of atoms held and Al and Ni outermost. In rev-vdW-DF2 it had the lowest surface energy of 8 endings of 5 low-index faces that aren't polar, each in its smallest cell, at chemical potentials midway between those of the film's equilibria with its two neighbouring solids. In rev-vdW-DF2's tests of this slab with Cl, CO and an adatom, a finer k-mesh than the energies' moved an energy of adsorption by up to 0.02 eV (1.2%), a wider cell (where the site was the same) by 0.01 eV (1.1%), and more held layers by 0.04 eV (2.9%), where the percentages are of those energies' mean size.", "method": "Plane-wave PAW DFT in our DFT code. rev-vdW-DF2 made the structures and vibrations, from starts that learned potentials proposed, and r²SCAN+rVV10, optB88-vdW and RPBE are single points on those structures. optB88-vdW is close kin to rev-vdW-DF2, so their agreement shows little. RPBE has no dispersion, so it binds large fragments too weakly, to the slab and to each other. A star marks what is adsorbed. Energies are electronic, with no zero-point energy unless they say so. PET-MAD ran with D3 dispersion. The slab is Al32Ni32, with its lowest 32 atoms held, in a cell of 0.94 nm² by 25 Å, with a dipole correction. Its k-mesh is 2×2 shifted for structures and 3×3 for energies, which are extrapolated from a Gaussian smearing of 0.2 eV. Each energy had a search for lower electronic states. rev-vdW-DF2's also tested for a magnet, and the other methods have spin only where it found one. In a bond or a structure the slab's atoms are marked (s) and the layer's (l), and z is from the slab's highest atom under the layer alone. Atoms count as bonded within 1.22 times the sum of their covalent radii plus 0.1 Å, and hollows of different stacking aren't told apart. Wavenumbers are with the slab held still, so by the reduced mass the stretch of a bond to one of its atoms is too low, by up to about half where that atom is much the lighter. The layer is held still too, so the stretch of a heavy atom's bond to one of its light atoms can be several times too low. The layer's copies are spectators, and whatever the equation names is added to them. Every structure has that same count, which stay whole on the slab but are arranged anew, and its energy is taken against the layer alone, as its own search arranged it, which needn't be the lowest way. What is added can squeeze the spectators into the rest of a small cell, which can cost more than on a wide face at this coverage. Only a metal atom that is added, bare or in a complex, may bond to spectators, and not if one of its ligands is their like. Any other bond to one counts as another species, and so as another step. Whether such a layer would form, or last at a process's temperature, isn't tested here. Each reactant and product is at its lowest found, in a cell of its own with the whole layer. But NiCp(NO)* was sought by landing the free molecule, so a lower form may lie behind a barrier. A path may pass through such a form, and the values still count from the given one.", "the_layer_alone_in_rev-vdW-DF2": {"copies_by_their_bonds": {"C to 1 Al and 2 Ni": 4, "C to 1 Al": 2}}, "search": "The learned potential PET-MAD began 18 scans and 40 guesses with the bonds half made, tried tops in 64 further arrangements of the spectators, and refined the lowest. DFT tried 3 of its lowest paths, and a lower one may exist. Moves between sites, of the spectators too, are taken to be faster than the step.", "known_errors": ["Against 15 barriers of small molecules on Ru, Rh, Ir and NiAl, derived from measurements (three are those of functionals that match molecular beams, one of them RPBE), the mean absolute error was 0.41 eV (46% of the mean size) in rev-vdW-DF2, 0.50 (55%) in r²SCAN+rVV10, 0.35 (39%) in optB88-vdW and 0.16 (18%) in RPBE. On average rev-vdW-DF2 put the 7 from the gas 0.56 eV (77%) too low, the 5 splittings on the surface 0.29 eV (31%) too low and the 3 recombinations 0.28 eV (22%) too high. In rev-vdW-DF2, 29 differences between them of over 0.2 eV (0.87 on average) were 58% off, and 86% had the right sign. So rev-vdW-DF2 missed our pass mark (0.2 eV and 25%, with differences under 50% off and 85% right in sign). RPBE met it. Trends between faces are barely tested. No measured case had a halogen, a precursor or a large ligand, or was on Mo or a silicide.", "In all 26 whole reactions that were checked against tabulated enthalpies (of metal halides, carbonyls and RuO₄), all four methods put the way from the gaseous precursor to the film too far uphill, by a mean 1.6 to 1.9 eV a molecule (47% to 57% of the mean size). Their spread doesn't show this error, and how it's shared among the steps is unknown.", "That check is of clean faces. Among spectators only two values were checked, water's binding among O on Ru and CO's barrier to burning among O on Rh (with 0.44 of a layer, against the measured 0.5), and the mean absolute error was 0.18 eV (20% of the mean size) in rev-vdW-DF2, 0.33 (37%) in r²SCAN+rVV10, 0.18 (21%) in optB88-vdW and 0.27 (30%) in RPBE. These are too few for a pass.", "A lower arrangement may exist. A fragment that is no step's reactant has seldom had such a start.", "Of 161 random states and tops on covered faces, a search twice as long from another seed found one lower by over 0.1 eV for 29 (18%), by 1.12 eV at most, and only a higher one for 25. It found one for 1 of the 2 that had none.", "In 14 random cases with no spin in the narrower cells, VASP's r²SCAN+rVV10 gave the saddles' heights over their two ends within 0.008 eV of this program's on average (1.0% of their mean size), and 0.04 eV at worst."], "outcome": "The top is a saddle that was converged on DFT's forces, with a negative curvature along its mode. DFT relaxations from its two sides gave the structures before and after it. Those could stop at 0.05 eV/Å, so either may be a shelf and no true minimum.", "top_above_the_reactants_eV": {"covered": {"rev-vdW-DF2": 2.23, "r²SCAN+rVV10": 2.14, "optB88-vdW": 2.47, "RPBE": 2.74, "range": "0.60 eV, 25% of their mean size (0.33 eV without RPBE)"}, "clean": {"rev-vdW-DF2": 1.54, "r²SCAN+rVV10": 1.52, "optB88-vdW": 1.66, "RPBE": 1.88}}, "top_above_the_free_molecule_eV": {"covered": {"rev-vdW-DF2": 0.59, "r²SCAN+rVV10": 0.21, "optB88-vdW": 0.57, "RPBE": 3.21, "range": "3.00 eV, 262% of their mean size (0.38 eV without RPBE)", "signs": "agree"}, "clean": {"rev-vdW-DF2": -0.57, "r²SCAN+rVV10": -0.98, "optB88-vdW": -0.57, "RPBE": 1.3}}, "rise_of_the_top_from_the_clean_face_eV": {"rev-vdW-DF2": 1.16, "r²SCAN+rVV10": 1.19, "optB88-vdW": 1.14, "RPBE": 1.91, "range": "0.77 eV, 57% of their mean size (0.05 eV without RPBE)", "signs": "agree"}, "entrance": "PET-MAD pressed the molecule through the layer onto the slab and lifted it off in several ways, and DFT relaxed only the highest point of the lowest one or two, with the height of its centre held and springs that keep its bonds from stretching far, which can raise it. A point whose layer then moved by over 0.8 Å is passed over, so the easiest way in may be lower. It lay 5.2 Å from the slab, and at -0.22 eV against the free molecule in rev-vdW-DF2. So no clear barrier over the gas was seen, but the potential may hide one further in.", "rates": {"about": "By transition-state theory, at kT/h over the highest in free energy of the top and the two sides, with no tunnelling, diffusion or count of equivalent paths. Where two fragments meet, a constant is per site, and is to be multiplied by both coverages. The adsorbate's atoms vibrate harmonically on a rigid slab, with imaginary modes and those under 50 cm⁻¹ raised to that, which understates the entropy of what is loosely bound. They leave out the layer's own vibrations and the entropy of its arrangements. The products apart have no energy here, so no rise to them is counted.", "°C": [200, 300, 400], "forward": {"rev-vdW-DF2_zero_point_change_to_the_top_eV": -0.18, "rev-vdW-DF2_prefactor_over_the_top_at_300_°C_per_s": "4.6e+12", "log10_rate_constant_per_s": {"rev-vdW-DF2": [-9.3, -5.4, -2.6], "r²SCAN+rVV10": [-8.3, -4.6, -1.9], "optB88-vdW": [-11.8, -7.5, -4.4], "RPBE": [-14.6, -9.8, -6.4], "range": [6.3, 5.2, 4.5], "range_without_RPBE": [3.5, 2.9, 2.5]}}, "from_the_gas": {"about": "Of an ideal gas that is trapped at every collision, and then either leaves or takes this step, on 15 sites a nm². It assumes a free way to where the path begins, which may be a ready hole in the layer, so the real chance may be orders of magnitude lower.", "collisions_per_site_and_s_at_10_Pa": [6500.0, 5900.0, 5500.0], "log10_chance_per_collision_if_the_way_in_is_free": {"rev-vdW-DF2": [-10.4, -9.5, -8.8], "r²SCAN+rVV10": [-6.3, -6.1, -5.9], "optB88-vdW": [-10.2, -9.3, -8.6], "RPBE": [-38.3, -32.5, -28.4], "range": [32.0, 26.4, 22.5], "range_without_RPBE": [4.1, 3.4, 2.9]}}}, "in_rev-vdW-DF2": {"apart": {"NiCp(NO)*": "Ni to 1 Al and 1 Ni; N to 1 Al and 1 Ni; O to 1 Al and 1 Ni"}, "along_the_path": {"before": {"eV_against_the_top_on_the_structures_mesh": -1.97, "parting_C10–H11_Å": 1.08, "bonded": "Ni to 1 Al and 2 Ni; N to 2 Al and 1 Ni; O to 1 Al"}, "top": {"eV_against_the_top_on_the_structures_mesh": 0.0, "parting_C10–H11_Å": 1.72, "bonded": "Ni to 2 Al and 2 Ni; C to 1 Ni; H to 1 Ni; N to 2 Al and 1 Ni; O to 1 Al"}, "after": {"eV_against_the_top_on_the_structures_mesh": -0.98, "parting_C10–H11_Å": 2.62, "bonded": "Ni to 2 Al and 2 Ni; C to 1 Al; H to 1 Al and 2 Ni; N to 2 Al and 1 Ni; O to 1 Al"}}, "at_the_top": {"bonds_to_the_slab_Å": {"Ni1–Ni(s)": [2.47, 2.5], "Ni1–Al(s)": [2.6, 2.92], "C10–Ni(s)": [2.05], "H11–Ni(s)": [1.58], "N12–Ni(s)": [1.87], "N12–Al(s)": [1.89, 2.31], "O13–Al(s)": [1.84]}, "own_bonds_Å": {"Ni1–C2": 2.04, "Ni1–C4": 2.25, "C2–C4": 1.43, "Ni1–C6": 2.25, "C4–C6": 1.41, "Ni1–C8": 2.14, "C6–C8": 1.43, "Ni1–C10": 1.98, "C2–C10": 1.47, "C8–C10": 1.44, "Ni1–N12": 1.82, "N12–O13": 1.43}, "bader_charge_e": -2.08, "bader_charges_e": {"Ni1": 0.34, "C2": -0.17, "C4": -0.08, "C6": -0.09, "C8": -0.1, "C10": -0.29, "N12": -0.92, "O13": -0.88}, "work_function_eV": {"the_layer_alone": 3.91, "with_it": 3.95}, "wavenumbers_cm-1": "886i 98 112 129 154 173 198 207 223 273 375 437 457 460 534 554 589 674 749 760 799 805 842 863 868 989 1028 1042 1101 1149 1259 1287 1369 1408 1478 3125 3145 3184 3186", "to_the_nearest_spectators_Å": ["H9–H(l) 1.73", "H3–H(l) 1.77", "O13–H(l) 2.13"], "structure_Å": "Ni1 0.00 0.00 1.58; C2 0.50 -1.78 2.44; H3 1.29 -2.43 2.08; C4 0.65 -0.88 3.54; H5 1.56 -0.69 4.09; C6 -0.60 -0.25 3.74; H7 -0.81 0.53 4.47; C8 -1.54 -0.80 2.82; H9 -2.58 -0.49 2.78; C10 -0.88 -1.73 1.95; H11 -1.87 -2.58 0.83; N12 -0.49 1.60 0.85; O13 -0.25 2.89 1.41; Al(s) -1.96 1.15 -0.26; Al(s) 1.46 -1.16 -0.23; Ni(s) 0.72 1.14 -0.49; Ni(s) -1.17 -1.48 -0.06; Al(s) -0.19 3.59 -0.29; H(l) -3.94 -0.94 1.81; H(l) 0.82 -4.13 2.01; H(l) -0.72 4.90 1.93"}}, "notes": ["In RPBE the reactant lies above the free molecule at this structure, so barriers and rates from that state mean little there."], "run_times": ["a search for a fragment's layers with the learned potential PET-MAD (128 atoms): 3,520 s on 16 vCPUs (AMD EPYC).", "anneals by molecular dynamics, and relaxations with a learned potential, and not DFT (88 atoms): 112 s on one shared H100.", "relaxations with a learned potential, and not DFT (88 atoms): 1 s on one shared H100.", "rev-vdW-DF2 relaxation of a slab in our DFT code, 5 runs (88 atoms): 38 to 144 s each on 16 vCPUs (AMD EPYC, Intel Xeon).", "rev-vdW-DF2 single point on a slab in our DFT code, with a search for lower electronic states, 4 runs (88 to 101 atoms): 25 to 451 s each on 16 vCPUs (AMD EPYC, Intel Xeon).", "a search for a fragment's poses with the learned potential PET-MAD (77 atoms): 997 s on 16 vCPUs (AMD EPYC).", "a search for a step's saddles with the learned potential PET-MAD, 2 runs (77 to 101 atoms): 811 to 2,164 s each on 16 vCPUs (AMD EPYC, Intel Xeon).", "a search for a fragment's poses among spectators with the learned potential PET-MAD (101 atoms): 1,146 s on 16 vCPUs (AMD EPYC).", "rev-vdW-DF2 search for a saddle and its ends in our DFT code, with the learned potential PET-MAD choosing the steps (101 atoms): 990 s on 16 vCPUs (Intel Xeon).", "r²SCAN+rVV10 single point on a slab in our DFT code, with a search for lower electronic states, 2 runs (88 to 101 atoms): 185 to 215 s each on 16 vCPUs (Intel Xeon).", "optB88-vdW single point on a slab in our DFT code, with a search for lower electronic states, 2 runs (88 to 101 atoms): 70 to 112 s each on 16 vCPUs (Intel Xeon).", "RPBE single point on a slab in our DFT code, with a search for lower electronic states, 2 runs (88 to 101 atoms): 23 to 45 s each on 16 vCPUs (AMD EPYC, Intel Xeon).", "rev-vdW-DF2 force constants of an adsorbate by finite differences in our DFT code, 3 runs (101 atoms): 247 to 301 s each on 16 vCPUs (AMD EPYC)."]}